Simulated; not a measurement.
{"material": "amorphous Lu₀.₅Zr₀.₅O₁.₅N₀.₁₇ on Ge", "family": "amorphous insulators on silicon, germanium and other cubic channels", "design": {"channel": "Ge", "host": "Zr", "guest": "Lu", "share": 0.5, "nitrogen": 0.1}, "what": "one periodic stack of amorphous Lu₀.₅Zr₀.₅O₁.₅N₀.₁₇ and Ge(001), with two interfaces", "formula": "Lu23Zr23Ge88N9O83", "method": "A stack is periodic, with two abrupt interfaces on Ge(001), and has no native oxide, interlayer, hydrogen or fixed charge. The insulator has just enough extra anions to take the electrons of the faces' cut bonds. The insulator was melted and quenched between the faces by the learned potential PET-MAD, with every mass set to 25 u, under restraints that keep the channel whole, its back bonds free of anions, the anions apart and the film unpolarised. Then r²SCAN relaxed it for up to about eight steps at one k-point, with the channel's inner planes held, and lined up the two sides by the potentials at their atoms. The insulator's edges are medians over 6 cells of the glass alone, which PET-MAD quenched and r²SCAN relaxed. They are from PBE0 with 1/ε∞ of exact exchange, in one snapshot of PET-MAD's zero-point and 300 K vibrations. The channel's edges are HSE06's at r²SCAN's lattice, with the valence edge raised as spin–orbit coupling raises r²SCAN's. The code is our DFT code, but for the channel's lattice and spin–orbit shift and the glass's ε∞, which are VASP's.", "check_against_measurements": {"summary": "This method failed its check, against internal photoemission from one group on 12 channels and photoemission from seven groups on silicon. Between channels, a change in the insulator's conduction edge over the channel's valence edge was 0.68 eV off (root mean square), where 0.5 was allowed and predicting no change gives 0.70. A change of insulator was 0.69 eV off for electrons, against 0.64, and 0.87 for holes, against 0.92. Without silica, both were about twice as far off as predicting no change. Against internal photoemission, the conduction edges of insulators other than silica lay 0.5 eV too low on silicon, on average, and 0.5 eV too high on germanium. Barriers for holes were 0.7 eV too high on average, and Al₂O₃'s and HfO₂'s on silicon 0.9 to 2.3 eV too high. Nine of the alloy channels weren't compared, SiGe among them. The channel's gap, which the barrier for electrons subtracts, is unchecked, as are the density, the permittivity and the bonds.", "properties": {}}, "caveats": ["The potential feels no long-range field, and it sets where the ions near the interface end up, and so the interface's dipole. Melting eight pairs again in r²SCAN moved their mean barriers by up to 0.7 eV, and the standard errors leave that out.", "A stack has a gap if r²SCAN gives it over 0.3 eV at its one k-point. The others are averaged in, and the mean is unsound if they are the majority.", "By our own rule, a cell is partly crystallised if its cations' strongest Bragg peak is over half a perfect crystal's. Glassy ones have 0.15 to 0.4 of it, and some lie between.", "The hybrid's gaps of these glasses can miss those of real films by about 2 eV either way. Silica's is 9.9 eV against a measured 8.9 (Afanas'ev and Stesmans, 2000)."], "this_stack": {"electron_barrier_ev": 2.097, "hole_barrier_ev": 2.107, "r2scan_gap_at_one_k_point_ev": 0.806}, "mean_of_all_stacks": {"electron_barrier_ev": 2.178, "hole_barrier_ev": 2.026, "percent_with_a_gap": 70.0}, "partly_crystallised": false, "strongest_bragg_peak_of_the_cations": 0.268, "mean_atom_of_the_channel_faces": {"bonds_to_insulator_anions": 2.062, "bonds_to_insulator_cations": 0.0, "bonds_along_the_face": 0.0, "share_with_under_four_bonds": 0.0}, "largest_force_left_ev_angstrom": 0.04, "quench_ps": 14.1, "structure_from_learned_potential": {"lattice_angstrom": [[11.361, 0.0, 0.0], [0.0, 11.361, 0.0], [0.0, 0.0, 30.851]], "sites_fractional": [["Ge", 0.9667, 0.9632, 0.4708], ["Ge", 0.2652, 0.2873, 0.4725], ["Ge", 0.0249, 0.5341, 0.4629], ["Ge", 0.2161, 0.7538, 0.454], ["Ge", 0.5009, 0.0309, 0.4571], ["Ge", 0.7388, 0.2492, 0.446], ["Ge", 0.4632, 0.5213, 0.4695], ["Ge", 0.7585, 0.7496, 0.4627], ["Ge", 0.1303, 0.3837, 0.4192], ["Ge", 0.3586, 0.1425, 0.4146], ["Ge", 0.1001, 0.8864, 0.4116], ["Ge", 0.3613, 0.6345, 0.4133], ["Ge", 0.6102, 0.4024, 0.4156], ["Ge", 0.8826, 0.1125, 0.4167], ["Ge", 0.6203, 0.8746, 0.4189], ["Ge", 0.8782, 0.6295, 0.414], ["Ge", 0.0045, 0.25, 0.3722], ["Ge", 0.2455, 0.0027, 0.3692], ["Ge", 0.9971, 0.7495, 0.3661], ["Ge", 0.2487, 0.4997, 0.3682], ["Ge", 0.4981, 0.258, 0.3694], ["Ge", 0.7487, 0.9965, 0.3701], ["Ge", 0.4997, 0.7514, 0.3701], ["Ge", 0.7508, 0.5041, 0.3689], ["Ge", 0.125, 0.125, 0.3222], ["Ge", 0.375, 0.375, 0.3222], ["Ge", 0.125, 0.625, 0.3222], ["Ge", 0.375, 0.875, 0.3222], ["Ge", 0.625, 0.125, 0.3222], ["Ge", 0.875, 0.375, 0.3222], ["Ge", 0.625, 0.625, 0.3222], ["Ge", 0.875, 0.875, 0.3222], ["Ge", 0.0, 0.0, 0.2762], ["Ge", 0.25, 0.25, 0.2762], ["Ge", 0.0, 0.5, 0.2762], ["Ge", 0.25, 0.75, 0.2762], ["Ge", 0.5, 0.0, 0.2762], ["Ge", 0.75, 0.25, 0.2762], ["Ge", 0.5, 0.5, 0.2762], ["Ge", 0.75, 0.75, 0.2762], ["Ge", 0.125, 0.375, 0.2302], ["Ge", 0.375, 0.125, 0.2302], ["Ge", 0.125, 0.875, 0.2302], ["Ge", 0.375, 0.625, 0.2302], ["Ge", 0.625, 0.375, 0.2302], ["Ge", 0.875, 0.125, 0.2302], ["Ge", 0.625, 0.875, 0.2302], ["Ge", 0.875, 0.625, 0.2302], ["Ge", 0.0, 0.25, 0.1841], ["Ge", 0.25, 0.0, 0.1841], ["Ge", 0.0, 0.75, 0.1841], ["Ge", 0.25, 0.5, 0.1841], ["Ge", 0.5, 0.25, 0.1841], ["Ge", 0.75, 0.0, 0.1841], ["Ge", 0.5, 0.75, 0.1841], ["Ge", 0.75, 0.5, 0.1841], ["Ge", 0.125, 0.125, 0.1381], ["Ge", 0.375, 0.375, 0.1381], ["Ge", 0.125, 0.625, 0.1381], ["Ge", 0.375, 0.875, 0.1381], ["Ge", 0.625, 0.125, 0.1381], ["Ge", 0.875, 0.375, 0.1381], ["Ge", 0.625, 0.625, 0.1381], ["Ge", 0.875, 0.875, 0.1381], ["Ge", 0.0012, 0.9944, 0.0929], ["Ge", 0.2578, 0.2491, 0.0932], ["Ge", 0.9954, 0.504, 0.0911], ["Ge", 0.2534, 0.751, 0.0899], ["Ge", 0.5039, 0.9949, 0.0933], ["Ge", 0.7518, 0.2515, 0.0903], ["Ge", 0.5001, 0.498, 0.089], ["Ge", 0.7564, 0.747, 0.0895], ["Ge", 0.1357, 0.3818, 0.0513], ["Ge", 0.3811, 0.119, 0.0484], ["Ge", 0.1201, 0.8719, 0.0444], ["Ge", 0.3815, 0.6312, 0.0419], ["Ge", 0.6326, 0.3785, 0.0409], ["Ge", 0.8801, 0.1189, 0.0477], ["Ge", 0.6344, 0.8814, 0.046], ["Ge", 0.8638, 0.6119, 0.0391], ["Ge", 0.0121, 0.2512, 0.0112], ["Ge", 0.2183, 0.0341, 0.0041], ["Ge", 0.0151, 0.7252, 0.998], ["Ge", 0.228, 0.5237, 0.0007], ["Ge", 0.5382, 0.2069, 0.0034], ["Ge", 0.7539, 0.0091, 0.9959], ["Ge", 0.516, 0.7604, 0.9986], ["Ge", 0.6946, 0.5349, 0.9848], ["O", 0.4523, 0.223, 0.955], ["O", 0.3513, 0.7317, 0.7761], ["O", 0.7592, 0.596, 0.5789], ["Zr", 0.4261, 0.3772, 0.9294], ["O", 0.8295, 0.6292, 0.7658], ["N", 0.0541, 0.0037, 0.5158], ["O", 0.4764, 0.0192, 0.7698], ["Lu", 0.8102, 0.8089, 0.6076], ["O", 0.0057, 0.102, 0.6967], ["Zr", 0.3392, 0.86, 0.6372], ["O", 0.7887, 0.7271, 0.874], ["Zr", 0.4122, 0.6921, 0.8357], ["Lu", 0.0391, 0.3375, 0.5599], ["O", 0.3124, 0.3265, 0.8833], ["O", 0.0235, 0.0205, 0.8927], ["O", 0.1214, 0.8387, 0.714], ["Lu", 0.7987, 0.5008, 0.6393], ["O", 0.6156, 0.151, 0.4628], ["O", 0.0778, 0.2953, 0.9046], ["Zr", 0.22, 0.5129, 0.6335], ["O", 0.1326, 0.6404, 0.4838], ["Lu", 0.0363, 0.9902, 0.5893], ["Zr", 0.5352, 0.6038, 0.6711], ["O", 0.6479, 0.9134, 0.7046], ["O", 0.957, 0.1942, 0.8026], ["O", 0.6669, 0.1211, 0.562], ["Zr", 0.9896, 0.5355, 0.7319], ["O", 0.994, 0.8014, 0.5963], ["Lu", 0.4882, 0.8369, 0.7431], ["Zr", 0.3862, 0.4025, 0.8243], ["O", 0.331, 0.3618, 0.6301], ["O", 0.4519, 0.2475, 0.5681], ["O", 0.2825, 0.0749, 0.8709], ["N", 0.4543, 0.6074, 0.5189], ["O", 0.6877, 0.1477, 0.6594], ["O", 0.7044, 0.1561, 0.8302], ["Lu", 0.832, 0.0143, 0.6917], ["Zr", 0.9235, 0.8681, 0.8954], ["Lu", 0.8135, 0.3178, 0.8211], ["Zr", 0.0642, 0.7677, 0.6575], ["Lu", 0.712, 0.1054, 0.8986], ["O", 0.7896, 0.9576, 0.8576], ["O", 0.1667, 0.9824, 0.7753], ["O", 0.4237, 0.7573, 0.68], ["O", 0.3474, 0.835, 0.8661], ["Lu", 0.3147, 0.0772, 0.8011], ["O", 0.8503, 0.0013, 0.6157], ["Lu", 0.5359, 0.9679, 0.5675], ["Zr", 0.1728, 0.023, 0.708], ["O", 0.1799, 0.3849, 0.8227], ["Lu", 0.9119, 0.6164, 0.8324], ["N", 0.9223, 0.3482, 0.9818], ["N", 0.095, 0.3816, 0.7179], ["O", 0.7069, 0.6396, 0.4996], ["N", 0.076, 0.4116, 0.6217], ["O", 0.1187, 0.1501, 0.9804], ["Lu", 0.8017, 0.1824, 0.605], ["Zr", 0.6487, 0.8337, 0.8632], ["Lu", 0.7682, 0.7501, 0.7135], ["O", 0.7986, 0.9727, 0.9419], ["O", 0.0007, 0.1854, 0.5994], ["O", 0.5536, 0.4889, 0.9501], ["O", 0.0058, 0.5137, 0.8827], ["Zr", 0.774, 0.4694, 0.5318], ["N", 0.4467, 0.05, 0.5117], ["Zr", 0.2349, 0.0391, 0.5143], ["O", 0.5298, 0.3911, 0.8752], ["Lu", 0.5774, 0.1733, 0.7816], ["O", 0.3601, 0.5251, 0.6844], ["O", 0.7666, 0.2936, 0.5002], ["O", 0.2151, 0.1837, 0.6674], ["Zr", 0.3907, 0.9481, 0.909], ["O", 0.6428, 0.6842, 0.9775], ["Lu", 0.4245, 0.4348, 0.5672], ["O", 0.4457, 0.8459, 0.9586], ["O", 0.5169, 0.5442, 0.8163], ["Zr", 0.9092, 0.388, 0.9217], ["Zr", 0.6327, 0.5355, 0.8861], ["Lu", 0.2633, 0.6046, 0.7376], ["O", 0.8404, 0.3706, 0.5805], ["O", 0.7541, 0.497, 0.8393], ["O", 0.5478, 0.6915, 0.8852], ["O", 0.8592, 0.8538, 0.4871], ["O", 0.6873, 0.6967, 0.6497], ["O", 0.9987, 0.7898, 0.8439], ["Zr", 0.6952, 0.2928, 0.7028], ["Zr", 0.5804, 0.6811, 0.5618], ["O", 0.7699, 0.5126, 0.9329], ["Zr", 0.0882, 0.2983, 0.778], ["O", 0.2233, 0.7177, 0.6194], ["O", 0.7453, 0.1271, 0.743], ["O", 0.3068, 0.5578, 0.8585], ["O", 0.3491, 0.972, 0.6981], ["Lu", 0.0538, 0.8346, 0.7781], ["O", 0.8929, 0.8372, 0.6725], ["O", 0.8111, 0.2708, 0.8912], ["O", 0.3405, 0.4438, 0.7626], ["O", 0.593, 0.673, 0.7321], ["O", 0.8845, 0.9049, 0.7566], ["O", 0.4228, 0.2374, 0.8088], ["O", 0.2355, 0.0228, 0.5756], ["O", 0.2691, 0.46, 0.9492], ["O", 0.6827, 0.3436, 0.7693], ["O", 0.1292, 0.6085, 0.6859], ["Lu", 0.3321, 0.3232, 0.7066], ["O", 0.154, 0.9327, 0.6445], ["O", 0.6058, 0.4082, 0.539], ["O", 0.8555, 0.3143, 0.6688], ["O", 0.9768, 0.7903, 0.9486], ["O", 0.2533, 0.0057, 0.9488], ["O", 0.4441, 0.033, 0.6244], ["O", 0.5151, 0.5624, 0.6069], ["O", 0.2279, 0.1942, 0.7541], ["Lu", 0.2924, 0.7032, 0.5501], ["O", 0.9592, 0.4702, 0.5103], ["Zr", 0.0444, 0.2751, 0.6647], ["Lu", 0.8407, 0.0497, 0.7968], ["Lu", 0.5297, 0.0566, 0.6865], ["Zr", 0.1715, 0.4461, 0.8849], ["O", 0.0819, 0.6397, 0.7722], ["N", 0.6524, 0.4618, 0.6871], ["Lu", 0.3149, 0.1777, 0.6063], ["Zr", 0.5796, 0.2271, 0.5253], ["O", 0.1245, 0.6241, 0.9786], ["O", 0.5682, 0.8021, 0.8094], ["O", 0.9, 0.6066, 0.6813], ["O", 0.6509, 0.1217, 0.9745], ["O", 0.5602, 0.9824, 0.8892], ["O", 0.9475, 0.4292, 0.7868], ["O", 0.51, 0.2338, 0.7124], ["O", 0.2653, 0.8398, 0.4991], ["N", 0.4345, 0.8021, 0.582], ["Lu", 0.6614, 0.5325, 0.7708], ["N", 0.2022, 0.2299, 0.5221], ["Zr", 0.1466, 0.1259, 0.9094], ["O", 0.2577, 0.5252, 0.5696], ["O", 0.6701, 0.8379, 0.5621], ["O", 0.393, 0.3802, 0.4889]]}, "structure_after_r2scan": {"lattice_angstrom": [[11.361, 0.0, 0.0], [0.0, 11.361, 0.0], [0.0, 0.0, 30.851]], "sites_fractional": [["Ge", 0.968, 0.9613, 0.4686], ["Ge", 0.2683, 0.2792, 0.473], ["Ge", 0.0271, 0.5301, 0.4617], ["Ge", 0.2167, 0.749, 0.452], ["Ge", 0.5026, 0.026, 0.4562], ["Ge", 0.7367, 0.2463, 0.4447], ["Ge", 0.4649, 0.5136, 0.4681], ["Ge", 0.7622, 0.7466, 0.4617], ["Ge", 0.1335, 0.3794, 0.4199], ["Ge", 0.3611, 0.1365, 0.4143], ["Ge", 0.1007, 0.8827, 0.4106], ["Ge", 0.3633, 0.63, 0.413], ["Ge", 0.6121, 0.4, 0.4148], ["Ge", 0.8802, 0.112, 0.4161], ["Ge", 0.6215, 0.8709, 0.4192], ["Ge", 0.8804, 0.6272, 0.4134], ["Ge", 0.0045, 0.2487, 0.3717], ["Ge", 0.245, 0.0013, 0.3685], ["Ge", 0.9968, 0.7476, 0.3649], ["Ge", 0.2477, 0.498, 0.3677], ["Ge", 0.4974, 0.2566, 0.369], ["Ge", 0.7477, 0.9945, 0.3696], ["Ge", 0.5, 0.7502, 0.3695], ["Ge", 0.7513, 0.5034, 0.368], ["Ge", 0.125, 0.125, 0.3222], ["Ge", 0.375, 0.375, 0.3222], ["Ge", 0.125, 0.625, 0.3222], ["Ge", 0.375, 0.875, 0.3222], ["Ge", 0.625, 0.125, 0.3222], ["Ge", 0.875, 0.375, 0.3222], ["Ge", 0.625, 0.625, 0.3222], ["Ge", 0.875, 0.875, 0.3222], ["Ge", 0.0, 0.0, 0.2762], ["Ge", 0.25, 0.25, 0.2762], ["Ge", 0.0, 0.5, 0.2762], ["Ge", 0.25, 0.75, 0.2762], ["Ge", 0.5, 0.0, 0.2762], ["Ge", 0.75, 0.25, 0.2762], ["Ge", 0.5, 0.5, 0.2762], ["Ge", 0.75, 0.75, 0.2762], ["Ge", 0.125, 0.375, 0.2302], ["Ge", 0.375, 0.125, 0.2302], ["Ge", 0.125, 0.875, 0.2302], ["Ge", 0.375, 0.625, 0.2302], ["Ge", 0.625, 0.375, 0.2302], ["Ge", 0.875, 0.125, 0.2302], ["Ge", 0.625, 0.875, 0.2302], ["Ge", 0.875, 0.625, 0.2302], ["Ge", 0.0, 0.25, 0.1841], ["Ge", 0.25, 0.0, 0.1841], ["Ge", 0.0, 0.75, 0.1841], ["Ge", 0.25, 0.5, 0.1841], ["Ge", 0.5, 0.25, 0.1841], ["Ge", 0.75, 0.0, 0.1841], ["Ge", 0.5, 0.75, 0.1841], ["Ge", 0.75, 0.5, 0.1841], ["Ge", 0.125, 0.125, 0.1381], ["Ge", 0.375, 0.375, 0.1381], ["Ge", 0.125, 0.625, 0.1381], ["Ge", 0.375, 0.875, 0.1381], ["Ge", 0.625, 0.125, 0.1381], ["Ge", 0.875, 0.375, 0.1381], ["Ge", 0.625, 0.625, 0.1381], ["Ge", 0.875, 0.875, 0.1381], ["Ge", 0.0029, 0.9913, 0.0935], ["Ge", 0.2588, 0.2488, 0.0932], ["Ge", 0.9972, 0.5011, 0.0911], ["Ge", 0.2548, 0.7492, 0.0902], ["Ge", 0.5033, 0.9956, 0.0932], ["Ge", 0.7531, 0.2486, 0.0911], ["Ge", 0.5014, 0.4954, 0.0894], ["Ge", 0.756, 0.7464, 0.0904], ["Ge", 0.1356, 0.3774, 0.0502], ["Ge", 0.3803, 0.1185, 0.0472], ["Ge", 0.1201, 0.8678, 0.0444], ["Ge", 0.3824, 0.6275, 0.0417], ["Ge", 0.6334, 0.3733, 0.0414], ["Ge", 0.8799, 0.1141, 0.0489], ["Ge", 0.6328, 0.8786, 0.0463], ["Ge", 0.8641, 0.6115, 0.0403], ["Ge", 0.0106, 0.2442, 0.0123], ["Ge", 0.2186, 0.0286, 0.005], ["Ge", 0.0128, 0.722, 0.9987], ["Ge", 0.2282, 0.521, 0.0006], ["Ge", 0.5362, 0.2079, 0.0023], ["Ge", 0.7515, 0.0074, 0.997], ["Ge", 0.5184, 0.7553, 0.9987], ["Ge", 0.6996, 0.5304, 0.9875], ["O", 0.4598, 0.2305, 0.9529], ["O", 0.3428, 0.7318, 0.7753], ["O", 0.7594, 0.5896, 0.5778], ["Zr", 0.4322, 0.3861, 0.9274], ["O", 0.8269, 0.6181, 0.7638], ["N", 0.0566, 0.9976, 0.5139], ["O", 0.4713, 0.0121, 0.7695], ["Lu", 0.8094, 0.7989, 0.6058], ["O", 0.0039, 0.0914, 0.6952], ["Zr", 0.3369, 0.8502, 0.6365], ["O", 0.776, 0.7085, 0.8745], ["Zr", 0.4072, 0.6823, 0.8333], ["Lu", 0.0404, 0.3313, 0.5586], ["O", 0.3182, 0.3271, 0.8831], ["O", 0.0228, 0.0094, 0.8945], ["O", 0.1172, 0.8298, 0.7129], ["Lu", 0.7969, 0.4922, 0.6377], ["O", 0.613, 0.1489, 0.4616], ["O", 0.08, 0.2871, 0.9078], ["Zr", 0.2205, 0.505, 0.6312], ["O", 0.1342, 0.6363, 0.4824], ["Lu", 0.0364, 0.9822, 0.5874], ["Zr", 0.5333, 0.5956, 0.6698], ["O", 0.6441, 0.9057, 0.7028], ["O", 0.953, 0.1853, 0.801], ["O", 0.6677, 0.1149, 0.5604], ["Zr", 0.9872, 0.5268, 0.7305], ["O", 0.9932, 0.7932, 0.5949], ["Lu", 0.4827, 0.8302, 0.7417], ["Zr", 0.378, 0.3985, 0.8212], ["O", 0.3299, 0.3535, 0.6276], ["O", 0.4565, 0.2403, 0.5678], ["O", 0.2798, 0.0683, 0.8714], ["N", 0.4555, 0.6, 0.5174], ["O", 0.686, 0.1389, 0.6578], ["O", 0.7014, 0.1472, 0.8299], ["Lu", 0.8299, 0.0054, 0.6896], ["Zr", 0.9219, 0.8607, 0.8952], ["Lu", 0.811, 0.3111, 0.8207], ["Zr", 0.0618, 0.7583, 0.6563], ["Lu", 0.7098, 0.0966, 0.8986], ["O", 0.7872, 0.9467, 0.858], ["O", 0.1655, 0.9732, 0.7745], ["O", 0.413, 0.7427, 0.6806], ["O", 0.3466, 0.8267, 0.8659], ["Lu", 0.3111, 0.0714, 0.8007], ["O", 0.8502, 0.9939, 0.614], ["Lu", 0.5366, 0.9603, 0.5663], ["Zr", 0.1719, 0.0148, 0.7067], ["O", 0.1756, 0.3655, 0.8244], ["Lu", 0.9122, 0.6028, 0.8297], ["N", 0.9137, 0.3313, 0.9821], ["N", 0.0822, 0.3694, 0.7166], ["O", 0.7124, 0.6334, 0.4979], ["N", 0.0784, 0.4009, 0.6208], ["O", 0.1167, 0.141, 0.982], ["Lu", 0.8018, 0.1751, 0.6034], ["Zr", 0.6428, 0.8252, 0.8616], ["Lu", 0.7657, 0.7417, 0.7123], ["O", 0.7971, 0.9687, 0.9435], ["O", 0.001, 0.1769, 0.5974], ["O", 0.5672, 0.4841, 0.9522], ["O", 0.0036, 0.5018, 0.8815], ["Zr", 0.7761, 0.4647, 0.5298], ["N", 0.4462, 0.0408, 0.5106], ["Zr", 0.2376, 0.0295, 0.5133], ["O", 0.5291, 0.4162, 0.8738], ["Lu", 0.5745, 0.1653, 0.7804], ["O", 0.3602, 0.5117, 0.6833], ["O", 0.7687, 0.2887, 0.4988], ["O", 0.214, 0.1757, 0.6656], ["Zr", 0.3893, 0.9396, 0.9085], ["O", 0.6471, 0.6805, 0.9781], ["Lu", 0.4244, 0.4267, 0.5657], ["O", 0.4474, 0.8373, 0.9579], ["O", 0.4943, 0.5381, 0.8047], ["Zr", 0.9107, 0.3765, 0.9224], ["Zr", 0.6515, 0.5447, 0.8906], ["Lu", 0.265, 0.6016, 0.7347], ["O", 0.8424, 0.3653, 0.5788], ["O", 0.7486, 0.4908, 0.8382], ["O", 0.5422, 0.6828, 0.8831], ["O", 0.861, 0.8522, 0.4857], ["O", 0.6848, 0.6881, 0.6484], ["O", 0.9896, 0.7797, 0.8433], ["Zr", 0.6932, 0.2842, 0.7013], ["Zr", 0.5806, 0.6729, 0.5608], ["O", 0.7838, 0.5102, 0.937], ["Zr", 0.0854, 0.2886, 0.7764], ["O", 0.2219, 0.7094, 0.618], ["O", 0.7417, 0.1164, 0.7417], ["O", 0.297, 0.5534, 0.8555], ["O", 0.3482, 0.9605, 0.6968], ["Lu", 0.0525, 0.8257, 0.7771], ["O", 0.8904, 0.8289, 0.671], ["O", 0.807, 0.2651, 0.8911], ["O", 0.3143, 0.4305, 0.7605], ["O", 0.5908, 0.6669, 0.7303], ["O", 0.8815, 0.8948, 0.7558], ["O", 0.4217, 0.2331, 0.8083], ["O", 0.2362, 0.0113, 0.5744], ["O", 0.2726, 0.4638, 0.9485], ["O", 0.6836, 0.3342, 0.7678], ["O", 0.1287, 0.5991, 0.6845], ["Lu", 0.3298, 0.3142, 0.7043], ["O", 0.1531, 0.9239, 0.6434], ["O", 0.608, 0.4033, 0.538], ["O", 0.8514, 0.3042, 0.6661], ["O", 0.9731, 0.7808, 0.9484], ["O", 0.2556, 0.0006, 0.9498], ["O", 0.4421, 0.0243, 0.6228], ["O", 0.5158, 0.5524, 0.6058], ["O", 0.2246, 0.1832, 0.7523], ["Lu", 0.2932, 0.6955, 0.5479], ["O", 0.9609, 0.4659, 0.509], ["Zr", 0.0416, 0.2638, 0.6632], ["Lu", 0.8364, 0.0406, 0.7953], ["Lu", 0.5279, 0.0492, 0.6842], ["Zr", 0.171, 0.4381, 0.8843], ["O", 0.0792, 0.6308, 0.771], ["N", 0.6509, 0.454, 0.6867], ["Lu", 0.314, 0.1704, 0.6032], ["Zr", 0.5823, 0.2237, 0.5241], ["O", 0.1197, 0.6177, 0.9802], ["O", 0.5654, 0.7948, 0.8076], ["O", 0.9, 0.5981, 0.6789], ["O", 0.6481, 0.1178, 0.9757], ["O", 0.558, 0.9748, 0.8888], ["O", 0.9473, 0.4228, 0.7877], ["O", 0.5075, 0.2256, 0.7114], ["O", 0.2678, 0.8334, 0.4972], ["N", 0.4361, 0.7922, 0.5818], ["Lu", 0.656, 0.5233, 0.7687], ["N", 0.2083, 0.2222, 0.5235], ["Zr", 0.1461, 0.1175, 0.9108], ["O", 0.2565, 0.5173, 0.5674], ["O", 0.6701, 0.8298, 0.5601], ["O", 0.3984, 0.3712, 0.488]]}, "definitions": "The barrier for holes is the channel's valence edge less the insulator's, and that for electrons is the insulator's conduction edge less the channel's. By our own rule, the glass's valence edge passes over one filled level for every 20 anions, which in oxides usually puts it 0.2 to 0.7 eV under the highest, and with nitrogen can put it further. Its conduction edge passes over up to as many empty levels that are spread over fewer than ten atoms.", "run_times": ["r²SCAN and HSE06 on the channel's crystal in our DFT code (8 atoms): 44 s on 16 vCPUs (Intel Xeon).", "melt, quench and vibrations of the glass with PET-MAD, 6 runs (101 atoms): 2,057 to 2,162 s each on 4 vCPUs (AMD EPYC).", "r²SCAN relaxation of the glass in our DFT code, 6 runs (101 atoms): 250 to 1,208 s each on 16 vCPUs (AMD EPYC, Intel Xeon).", "levels of the glass in our DFT code, once with HSE06 and twice with dielectric-dependent PBE0, 6 runs (101 atoms): 399 to 893 s each on 16 vCPUs (AMD EPYC, Intel Xeon).", "melt and quench of the insulator on the channel with PET-MAD, 10 runs (226 atoms): 784 to 1,295 s each on 16 vCPUs (AMD EPYC, Intel Xeon).", "r²SCAN relaxation of the stack in our DFT code, 10 runs (226 atoms): 299 to 647 s each on 16 vCPUs (AMD EPYC)."]}